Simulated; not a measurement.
{"formula": "Y5Si2Bi", "space_group": "I4/mcm", "property": "pair of antisites", "of": {"defect": "Bi and Si on each other's sites", "charge": 0}, "method": {"name": "r²SCAN supercell, relaxed in a fixed cell", "program": "dft", "known_error": "It wasn't checked against measurement; in our tests larger cells changed it by up to 0.52 eV, and may change it by more where the two atoms aren't neighbours or leave their sites."}, "notes": ["Two nearby atoms of unlike elements, from among Bi, Si and Y, were exchanged in a ferromagnetic supercell of 64 atoms that repeats every 11.1 Å, and all atoms were relaxed in the fixed cell.", "An element's sites are numbered in the order in which the structure lists them.", "The values leave out spin–orbit coupling."], "caution": "The crystal's structure or ground state is in some doubt; see the notes after the results.", "values": {"energy_to_exchange_two_nearby_atoms_eV": 0.91}, "structure": {"cell": {"a": 7.852, "c": 13.687}, "sites": [["Y", "4c", 0, 0, 0], ["Y", "16l", 0.1562, 0.6562, 0.1383], ["Si", "8h", 0.3522, 0.8522, 0], ["Bi", "4a", 0, 0, 0.25]], "relaxed_in": "r²SCAN", "starting_structure": "a calculated one from the Alexandria database"}, "ground_state": {"method": "r²SCAN", "program": "dft", "energy_above_hull_meV_per_atom": 27, "magnetic_order": "ferromagnetic"}, "notes_on_the_results": {"notes": ["The cheapest pair that stays exchanged is Bi–Si (4.55 Å), whose exchange takes 0.91 eV.", "The mean distance to the atoms that were nearest to each site goes from 3.35 to 3.25 Å with Si on Bi's site (10 Y) and from 2.99 to 3.13 Å with Bi on Si's site (8 Y).", "A learned potential (PET-OMat) gave DFT its first guess, and found no other low minimum by pushing the atoms around this pair, leaving aside any in which it goes back. Si–Y2 (3.05 Å) doesn't count, since on relaxing one of the two atoms goes back to its own site. Further pairs were relaxed only with that potential, which puts Bi–Y2 (3.34 Å), Si–Y1 (3.00 Å), Si–Y2 (2.89 Å) and Bi–Y1 (3.42 Å) higher, though it can misrank them.", "The remaining notes are on the crystal's structure and ground state.", "DFT often gives a metal weak moments that the real one lacks, so this one's may not be real."]}, "run_times": {"this_property": ["The learned potential PET-OMat, relaxations of a supercell with an antisite pair (64 atoms, 6 defect positions): 41 s on 16 vCPUs (Intel Xeon).", "r²SCAN relaxation in a fixed cell, 3 runs (64 atoms, 8 k-points, spin-polarised): from 2.9 min (4 steps) to 5.8 min (15 steps) on 16 vCPUs, summing to 14 min.", "r²SCAN single point, 2 runs (spin-polarised): 6.8 min (16 atoms, 384 k-points) and 26 min (64 atoms, 96 k-points) on 16 vCPUs (Intel Xeon).", "r²SCAN single point (16 atoms, 32 k-points, spin-polarised): 25 s on 4 vCPUs (Intel Xeon).", "Together these used 13 vCPU-hours.", "Its runs, timed or not, include those on the perfect crystal."]}}